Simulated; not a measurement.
{"formula": "Ba3CaAu2", "space_group": "C2/m", "property": "orbital make-up of the electronic states", "method": {"name": "r²SCAN, with Löwdin's projections of the states", "program": "our DFT code", "known_error": "In our tests on 61 crystals, our DFT code and VASP agreed within 0.05 eV on a centre and 1 point on a share nine times in ten, but another choice of orbitals often changes a share by 10 to 60% of itself, and typically moves a centre by 0.1 eV, or by 0.3 for an early metal's d and 0.7 for a metal's p."}, "notes": ["Our DFT code projects the states on free atoms' orbitals, made orthogonal by Löwdin's method, and our own script averages over energy, so counts and shares are approximate.", "The values leave out spin–orbit coupling."], "caution": "Some of these results are doubtful; see the notes after them.", "values": {"filled_shells": null, "shares_at_the_fermi_level_percent": null}, "structure": {"cell": {"a": 18.724, "b": 4.879, "c": 12.623, "beta": 116.83}, "sites": [["Ba", "4i", 0.0504, 0, 0.2345], ["Ba", "4i", 0.2171, 0, 0.6108], ["Ba", "4i", 0.3396, 0, 0.9918], ["Ca", "4i", 0.4283, 0, 0.3466], ["Au", "4i", 0.1402, 0, 0.8121], ["Au", "4i", 0.3891, 0, 0.563]], "relaxed_in": "r²SCAN", "starting_structure": "a calculated one from the Alexandria database"}, "ground_state": {"method": "r²SCAN", "program": "our DFT code", "energy_above_hull_meV_per_atom": 23, "magnetic_order": "none"}, "notes_on_the_results": {"notes": ["A run for this analysis departs from the ground state's: a moment differs by 0.17 μB. So one of the two isn't converged, or they are in different states. For that reason its figures, which follow, don't count as the crystal's values. Filled states per atom, of the shells that this analysis covers, with their centre, and in brackets their mean energies around the 10% and the 90% mark: Ba 5p, 6.0 electrons at −14.62 eV (−14.82 to −14.44); Au 5d, 9.8 electrons at −4.90 eV (−5.01 to −4.80). Energies are from the Fermi level, and states are counted down to −12 eV, or −17 for Ba 5p. A shell may have gaps between its marks, and a little weight in a distant band can pull either one far out.", "A run for this analysis departs from the ground state's: a moment differs by 0.17 μB. So one of the two isn't converged, or they are in different states. For that reason its figures, which follow, don't count as the crystal's values. States at the Fermi level, per eV and per atom of each element: Ba 5d 1.003, Ca 3d 0.380 and Au 5d 0.028. So the states there are 62% Ba 5d, 8% Ca 3d, 1% Au 5d and 29% in other orbitals. The d shells of Ba and Ca are wide enough to take in part of their neighbours' states, so their shares can be too high. All the states, of both spins, per eV and atom: 0.807 at the Fermi level. Below it they average 0.698 over 0.3 eV and 0.636 over 1.5 eV, and above it 0.831 and 1.379. Within 1.5 eV of the Fermi level, and averaged over about 0.1 eV, that density is highest (1.96) at +0.85 eV, and stays above half of that from +0.28 to +1.48 eV. It is lowest (0.36) at the lower end of that range.", "The remaining notes are on the crystal's structure and ground state.", "No moments are counted, by the atomic spheres and the net moment, but the run that gives the ground state's energy is spin-polarised, which the real crystal may not be. Its spin density's absolute value adds up to 0.10 μB per atom. Other results here may be for a state without spin."]}, "run_times": {"this_property": ["Our DFT code, r²SCAN single point with density of states, 2 runs (12 atoms, 8×8×8 k-mesh, 15×15×15 k-mesh for the density of states, spin-polarised): 13 to 14 min each on 16 vCPUs (AMD EPYC).", "Our DFT code, r²SCAN single point with density of states, 2 runs (12 atoms, 12×12×12 k-mesh, 15×15×15 k-mesh for the density of states, spin-polarised): 21 to 26 min each on 32 vCPUs (AMD EPYC).", "Together these used 32 vCPU-hours.", "Of these, the runs added for the analysis of the shells (methods run: r²SCAN) used 15 vCPU-hours.", "Of these, the runs added for the analysis of the Fermi level (methods run: r²SCAN) used 17 vCPU-hours.", "A calculation may also rest on runs that weren't added for it."]}}